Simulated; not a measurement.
{"formula": "CaLa2ZrO6", "space_group": "R-3", "property": "dielectric response", "method": {"name": "r²SCAN perturbation theory, at 0 K", "program": "dft", "known_error": "In our tests against measurements, in r²SCAN, electronic permittivities under 5, in transition metals' compounds, were typically 10% off (4 crystals), and static ones over 40 were from 6 to 130% too high, the largest worst (8, mostly measured at room temperature)."}, "notes": ["The indices and the reflectance, at normal incidence, hold well below the gap and above the vibrations, and the polarisability is by Clausius and Mossotti's relation. A single permittivity is a mean over directions, and the single index and the reflectance follow from the mean electronic permittivity. The principal indices are listed lowest first, and the birefringence is their spread.", "Tensors have x along a and y in the plane of a and b, and a Born tensor is that of the atom at its site's listed position, with a row for each direction of the field.", "The listed frequencies are harmonic, at Γ and transverse, with each degenerate set given once. Stability away from Γ wasn't calculated.", "The remaining notes are on the crystal's structure and ground state.", "The gap in r²SCAN is typically 20 to 30% too narrow, by our tests."], "values": {"static_permittivity": 56.1, "electronic_permittivity": 4.28, "ionic_permittivity": 51.8, "refractive_index": 2.07, "principal_refractive_indices": [2.029, 2.087, 2.087], "birefringence": 0.058, "reflectance_below_the_gap": 0.121, "electronic_polarisability_Å3_per_formula_unit": 18.5, "static_permittivity_tensor": [[25.1, 0, 0], [0, 25.1, 0], [0, 0, 118]], "electronic_permittivity_tensor": [[4.36, 0, 0], [0, 4.36, 0], [0, 0, 4.12]], "born_charges_e": [{"site": "Ca", "mean": 2.55, "tensor": [[2.76, -0.04, 0], [0.04, 2.76, 0], [0, 0, 2.12]]}, {"site": "La", "mean": 4.11, "tensor": [[4.44, 0.21, 0], [-0.21, 4.44, 0], [0, 0, 3.44]]}, {"site": "Zr", "mean": 5.16, "tensor": [[4.91, -0.58, 0], [0.58, 4.91, 0], [0, 0, 5.66]]}, {"site": "O", "mean": -2.65, "tensor": [[-2.89, 0.57, 0.28], [0.51, -2.63, -0.51], [0.38, -0.53, -2.44]]}], "infrared_active_frequencies_cm-1": [64, 111, 214, 225, 283, 291, 324, 404, 484, 495], "permittivity_that_each_adds": [36.2, 6.68, 0.7, 1.03, 0.12, 0.66, 5.34, 0.37, 0.44, 0.27], "other_optical_frequencies_cm-1": [88, 98, 209, 336, 375, 404, 491, 673], "highest_polar_longitudinal_frequency_cm-1": 639}, "structure": {"cell": {"a": 5.985, "c": 14.381}, "sites": [["Ca", "3a", 0, 0, 0], ["La", "6c", 0, 0, 0.2661], ["Zr", "3b", 0, 0, 0.5], ["O", "18f", 0.04, 0.2999, 0.5868]], "relaxed_in": "r²SCAN", "starting_structure": "a calculated one from the Alexandria database"}, "ground_state": {"method": "r²SCAN", "program": "dft", "energy_above_hull_meV_per_atom": 39, "magnetic_order": "none"}, "notes_on_the_results": {"notes": ["Of the 51.8 that the ions add to the mean permittivity, 36.2 comes from the vibration at 64 cm⁻¹ (kinetic energy 63% O and 32% La), 6.68 from that at 111 cm⁻¹ (68% O, 21% La and 10% Zr) and 5.34 from that at 324 cm⁻¹ (74% O and 16% Zr). The polar vibrations' mean frequency, weighted by what each adds and taken over inverse squares, is 74 cm⁻¹.", "The lowest optical vibration's kinetic energy is 63% O and 32% La, and the highest one's 100% O.", "The structure's symmetry forbids piezoelectricity."]}, "run_times": {"this_property": ["r²SCAN DFPT Γ-point phonons, permittivity and Born charges with their ground state (10 atoms, 4×4×4 k-mesh, further k-points of its own for the field's response): 22 s on 16 vCPUs (Intel Xeon)."]}}